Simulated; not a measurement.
{"formula": "ZnAs2O4", "space_group": "P2_1/c", "property": "surface energy and band edges", "of": {"face": "(0 0 1)", "termination": "O, with As2O at 0.12 Å beneath it as cut"}, "method": {"name": "r²SCAN+rVV10 on a slab, with HSE06 for the band edges that are marked so", "program": "dft", "known_error": "In our tests on ten faces, ionisation energies were on average 0.4 eV off in HSE06 and 0.8 in r²SCAN, and up to 1.1 and 1.7 too low (MgO), and seven faces' affinities 0.3 and 0.4 eV off on average, and up to 0.9 and 1.2; the surface energy is untested."}, "notes": ["Layers, chains or molecules can stay where the learned potential left them, with forces under the limit, so the outer atoms' moves are unsure.", "The cut breaks no bond between nearest neighbours.", "The slab is bare and stoichiometric. A learned potential (PET-OMat) chose its cut and starting positions, from which r²SCAN+rVV10 relaxed it, with its middle held. A reconstruction may have been missed.", "The remaining notes are on the crystal's structure and ground state.", "The gap in r²SCAN+rVV10 is typically 20 to 30% too narrow, by our tests."], "values": {"surface_energy_J_per_m2": 0.19, "cleavage_energy_meV_per_A2": 23.3, "ionisation_energy_eV": 6.16, "electron_affinity_eV": 2.21, "ionisation_energy_hse06_eV": 6.65, "electron_affinity_hse06_eV": 1.81, "gap_at_face_eV": 3.95, "tensile_surface_stress_averaged_over_directions_N_per_m": -0.1, "outer_atoms_move_out_from_slab_middle_A": {"O": -0.03}}, "structure": {"cell": {"a": 4.531, "b": 4.989, "c": 17.469, "beta": 91.07}, "sites": [["Zn", "4e", 0.2452, 0.0122, 0.2487], ["As", "4e", 0.0094, 0.7267, 0.0906], ["As", "4e", 0.4926, 0.7175, 0.9068], ["O", "4e", 0.0093, 0.2346, 0.8091], ["O", "4e", 0.1097, 0.6204, 0.9117], ["O", "4e", 0.3915, 0.6295, 0.0836], ["O", "4e", 0.496, 0.2372, 0.6936]], "relaxed_in": "r²SCAN+rVV10", "starting_structure": "a measured one from the Crystallography Open Database", "slab": {"atoms": 56, "thickness_A": 34.9, "surface_cell": {"a": 4.53, "b": 4.99, "gamma": 90.0}}}, "ground_state": {"method": "r²SCAN+rVV10", "program": "dft", "energy_above_hull_meV_per_atom": 0, "magnetic_order": "none"}, "notes_on_the_results": {"notes": ["The remaining notes are on the crystal's structure and ground state.", "An estimate puts this formula's other structure higher. It rests on a stored DFT result in the DFT code's r²SCAN+D4, shifted by a fit to the scale of the DFT code's r²SCAN+rVV10. Only the shift depends on a structure that a learned potential relaxed."]}, "run_times": {"this_property": ["The learned potential PET-OMat, first guess at the structure, which DFT may not use (28 atoms): 15 s on 4 vCPUs (Intel Xeon).", "The learned potential PET-OMat, screening and relaxations of candidate slabs, 2 runs: 14 min (at most 200 atoms, 1 face) and 15 min (at most 128 atoms, 16 faces) on 16 vCPUs (AMD EPYC).", "r²SCAN+rVV10 relaxation in a fixed cell, 2 runs (16 k-points, cell with vacuum): 15 s (28 atoms, 4 steps) and 28 s (56 atoms, 2 steps) on 16 vCPUs (AMD EPYC).", "r²SCAN+rVV10 single point, 3 runs: from 9 s (28 atoms, 50 k-points) to 25 s (56 atoms, 25 k-points, cell with vacuum) on 16 vCPUs (AMD EPYC), summing to 46 s.", "r²SCAN+rVV10 single point (28 atoms, 9 k-points, cell with vacuum): 18 s on 4 vCPUs (AMD EPYC).", "r²SCAN+rVV10 single point with band energies (56 atoms, 25 k-points, bands at 38 k-points, cell with vacuum): 59 s on 16 vCPUs (AMD EPYC).", "r²SCAN+rVV10 single point with band energies, 2 runs (28 atoms, 18 k-points, bands at 1 k-point): 13 to 14 s each on 4 vCPUs (AMD EPYC).", "HSE06 single point with band energies (28 atoms, 18 k-points, bands at 2 k-points): 27 s on 16 vCPUs (AMD EPYC).", "HSE06 single point (28 atoms, 9 k-points, cell with vacuum): 28 s on 16 vCPUs (AMD EPYC).", "Together these used 8.7 vCPU-hours."]}}